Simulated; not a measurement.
{"formula": "Pd2Au2Zn", "space_group": "C2/m", "property": "relaxed structure and formation energy", "method": {"name": "r²SCAN", "program": "dft", "known_error": "On alloys and other crystals with few anions or none in our tests, it missed measured formation enthalpies by 0.05 eV per atom and volumes by 1.5% on average. Its competing phases and elements may have used any of our builds. Put on one zero, their energies agreed within 0.13 meV per atom in nine of ten, but about one magnetic run in fifty ended in another state."}, "notes": ["A learned potential took the relaxation's first steps, and DFT finished it. No distortion of lower symmetry was looked for, except any that an order of spins or orbitals brings, so the crystal may be unstable against one.", "The values with spin–orbit coupling rest on a further run, with no atom moved. All the others leave it out.", "The hull is built from a list of measured and predicted phases of these elements, in the same method. Most of those were relaxed by a learned potential and then loosely by DFT, which in a few left the potential's cell as it was.", "In our tests the cohesive energies of 22 transition metals missed by 0.4 eV per atom on average, and a compound carries its elements' errors in proportion.", "The states at the Fermi level are averaged over about 0.1 eV.", "A label such as Pd1 counts that element's sites, in the structure's order.", "The formation energy is relative to fcc Pd (ferromagnetic in r²SCAN, unlike the real metal; the moments lower that metal by about 10 meV per Pd atom), fcc Au and hcp Zn."], "values": {"formation_energy_eV_per_atom": -0.265, "energy_above_hull_meV_per_atom": 61, "cohesive_energy_eV_per_atom": 3.57, "band_gap_eV": 0.0, "states_at_fermi_level_per_eV_per_atom": 0.3, "unenhanced_sommerfeld_coefficient_mJ_per_K2_per_mol_of_atoms": 0.7, "density_g_per_cm3": 14.24, "volume_Å3_per_atom": 15.67, "magnetic_order": "none", "formation_energy_with_spin_orbit_eV_per_atom": -0.271, "band_gap_with_spin_orbit_eV": 0.0, "states_at_fermi_level_with_spin_orbit_per_eV_per_atom": 0.31, "dimensions_of_bonding": 3, "is_polar": false, "nearest_neighbours_Å": {"Pd–Zn": 2.73, "Au–Zn": 2.77, "Au–Au": 2.8}, "neighbours": {"Pd1": "3 Zn (2 at 2.75 and 1 at 2.92 Å), 2 Pd at 2.78 and 2.92 Å and 7 Au at 2.80 to 2.83 Å [cuboctahedron]", "Pd2": "3 Zn (2 at 2.73 and 1 at 2.80 Å), 5 Au (1 at 2.78, 2 at 2.81 and 2 at 2.82 Å) and 4 Pd (1 at 2.78, 2 at 2.79 and 1 at 2.85 Å) [cuboctahedron]", "Au1": "4 Au (2 at 2.80, 1 at 2.81 and 1 at 2.83 Å), 5 Pd (1 at 2.80, 2 at 2.82 and 2 at 2.83 Å) and 3 Zn (2 at 2.87 and 1 at 2.90 Å) [cuboctahedron]", "Au2": "3 Zn (2 at 2.77 and 1 at 2.79 Å), 7 Pd (1 at 2.78, 4 at 2.81 and 2 at 2.82 Å) and 2 Au at 2.81 and 2.87 Å [cuboctahedron]", "Zn": "6 Pd at 2.73 to 2.92 Å and 6 Au at 2.77 to 2.90 Å [cuboctahedron]"}, "shortest_distances_of_other_pairs_Å": {"Zn–Zn": 3.91}, "lowest_mixture_of_other_formulas": [{"formula": "Pd2AuZn", "space_group": "P4/mmm", "share_of_atoms": 0.667, "formation_energy_eV_per_atom": -0.401, "structure_is_from": "Alexandria"}, {"formula": "PdAu5", "space_group": "Cmmm", "share_of_atoms": 0.2, "formation_energy_eV_per_atom": -0.064, "structure_is_from": "Alexandria"}, {"formula": "PdAu2Zn", "space_group": "P4/mmm", "share_of_atoms": 0.133, "formation_energy_eV_per_atom": -0.312, "structure_is_from": "Alexandria"}], "energy_above_that_mixture_meV_per_atom": 57}, "structure": {"cell": {"a": 8.903, "b": 3.912, "c": 9.001, "beta": 89.54}, "sites": [["Pd", "4i", 0.0536, 0, 0.3462], ["Pd", "4i", 0.1509, 0, 0.052], ["Au", "4i", 0.3499, 0, 0.4487], ["Au", "4i", 0.4455, 0, 0.1505], ["Zn", "4i", 0.2559, 0, 0.7582]], "relaxed_in": "r²SCAN", "before_relaxation": {"source": "a calculated one from the Alexandria database", "space_group": "C2/m", "cell": {"a": 9.02, "b": 3.966, "c": 9.047, "beta": 90.12}, "sites": [["Pd", "4i", 0.0522, 0, 0.3468], ["Pd", "4i", 0.1514, 0, 0.0525], ["Au", "4i", 0.3495, 0, 0.4483], ["Au", "4i", 0.4467, 0, 0.1499], ["Zn", "4i", 0.255, 0, 0.7576]]}}, "notes_on_the_results": {"notes": ["The crystal lies 61 meV per atom above another structure of this formula, one built by analogy with a form of Pd₂Ag₂Zn, in space group I4/mmm. That structure has a formation energy of −0.325 eV per atom and 15.5 Å³ per atom, and is listed with 5 atoms in its primitive cell. On its own mesh of k-points, that structure's gap is zero in r²SCAN.", "No lower state came from starting with parallel spins."]}, "run_times": {"relaxation_and_ground_state": ["The learned potential PET-MAD, first guess at the structure, which DFT may not use (10 atoms): 12 s on 4 vCPUs (Intel Xeon).", "r²SCAN single point, 2 runs (10 atoms): 22 s (192 k-points, light settings) and 30 s (72 k-points, spin-polarised) on 4 vCPUs (Intel Xeon).", "r²SCAN single point, 3 runs (10 atoms): from 9 s (192 k-points, spin-polarised, light settings) to 20 s (648 k-points) on 16 vCPUs (Intel Xeon), summing to 40 s.", "r²SCAN relaxation, 2 runs (10 atoms): 18 s (288 k-points, 6 steps) and 30 s (648 k-points, 4 steps) on 16 vCPUs (Intel Xeon).", "r²SCAN single point with band energies (10 atoms, 300 k-points, bands at 390 k-points): 30 s on 16 vCPUs (Intel Xeon).", "r²SCAN single point with density of states (10 atoms, 144 k-points, 1,152-point k-mesh for the density of states): 23 s on 16 vCPUs (Intel Xeon).", "r²SCAN+SOC single point with density of states (10 atoms, 144 k-points, 1,152-point k-mesh for the density of states): 1.7 min on 16 vCPUs (Intel Xeon).", "Together these used 69 vCPU-minutes."]}}